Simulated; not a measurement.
{"series": "Loss of X from Ge(OiPr)3X as a radical, in the gas", "what_changes": "the ligand X", "about": "These values are gathered from the members' own records, and the series may have further members that aren't given here. A pair of members is compared in the methods that have both. The methods disagree on it if two put it in opposite orders, each by more than any stated margin, and it's otherwise too close to tell if one is within that margin. Signs are counted likewise. A percentage is null where the mean size is within the margin. Agreement between methods doesn't show that they're right.", "quantities": [{"quantity": "the reaction's enthalpy at 298 K, in kJ/mol", "methods_and_checks": ["Single points, in Gaussian bases, on PBE0-D3(BJ) structures, with shared vibrational and spin–orbit terms. CCSD(T) is in a triple-zeta basis, with MP2's correction to quadruple zeta. A member may never have been made. The check that follows covers only the members that are marked as within it. On 36 measured main-group bond enthalpies (nearly all to H, halogens or alkyls, and none of them to Ga or In), ωB97M-V is off by a mean of 10 kJ/mol (3.1%), and passes the marks that were set beforehand."], "members": [{"member": "GeCl(OiPr)3 (X = Cl)", "note": "It's within the check.", "ωB97M-V": 410.9, "PBE0-D3(BJ)": 406.6, "r²SCAN-D4": 400.7, "ωB97M(2)": 414.9}, {"member": "Ge(NMe2)(OiPr)3 (X = NMe2, dimethylamido)", "ωB97M-V": 319.2, "PBE0-D3(BJ)": 303.1, "r²SCAN-D4": 283.3, "ωB97M(2)": 328.9}, {"member": "Ge(OiPr)4 (X = OiPr, isopropoxo)", "ωB97M-V": 391.3, "PBE0-D3(BJ)": 371.8, "r²SCAN-D4": 362.0, "ωB97M(2)": 402.1}], "agreement": {"margin": 4.0, "all methods": {"on_each_member's_sign": {"agree": 3, "disagree": 0}, "on_each_pair's_order": {"agree": 3, "disagree": 0}}, "PBE0-D3(BJ) against ωB97M-V": {"on_each_member's_sign": {"agree": 3, "disagree": 0}, "on_each_pair's_order": {"agree": 3, "disagree": 0}, "mean_difference": -13.3, "mean_absolute_difference_as_percent_of_the_mean_size": 3.6, "mean_absolute_difference_in_changes_between_members_as_percent_of_their_mean_size": 16.6}, "r²SCAN-D4 against ωB97M-V": {"on_each_member's_sign": {"agree": 3, "disagree": 0}, "on_each_pair's_order": {"agree": 3, "disagree": 0}, "mean_difference": -25.1, "mean_absolute_difference_as_percent_of_the_mean_size": 6.7, "mean_absolute_difference_in_changes_between_members_as_percent_of_their_mean_size": 28.0}, "ωB97M(2) against ωB97M-V": {"on_each_member's_sign": {"agree": 3, "disagree": 0}, "on_each_pair's_order": {"agree": 3, "disagree": 0}, "mean_difference": 8.17, "mean_absolute_difference_as_percent_of_the_mean_size": 2.2, "mean_absolute_difference_in_changes_between_members_as_percent_of_their_mean_size": 7.4}}}, {"quantity": "the length of the bond that breaks, in Å", "methods_and_checks": ["Relaxed in PBE0-D3(BJ), in the DFT code. On 33 measured gas-phase bond lengths, PBE0-D3(BJ) is off by a mean of 0.009 Å (0.5%), and passes the marks that were set beforehand."], "members": [{"member": "GeCl(OiPr)3 (X = Cl)", "PBE0-D3(BJ)": 2.155}, {"member": "Ge(NMe2)(OiPr)3 (X = NMe2, dimethylamido)", "PBE0-D3(BJ)": 1.8}, {"member": "Ge(OiPr)4 (X = OiPr, isopropoxo)", "PBE0-D3(BJ)": 1.751}]}]}